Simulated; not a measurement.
{"formula": "KAgCO3", "space_group": "Ibca", "property": "band gap", "method": {"name": "HSE06, without phonons or spin–orbit coupling, but for the values that name the coupling", "program": "dft", "known_error": "In our tests on 80 compounds of Cu or Ag, HSE06 missed the measured gap by 0.35 eV on average, and was usually too narrow."}, "notes": ["HSE06's band edges were sought on its k-mesh, at points where the ground state's bands lie at or near their edges, and where its own levels pointed to a narrower gap. So a place that symmetry doesn't fix is usually taken from those bands, and is only rough.", "Coordinates of k are in the reciprocal axes of the conventional cell."], "values": {"band_gap_eV": 3.79, "gap_type": "indirect, but nearly direct", "valence_top_at": "near k = (0.29, 0, 0)", "conduction_bottom_at": "Γ", "least_direct_gap_eV": 3.81, "least_direct_gap_at": "Γ", "band_gap_with_spin_orbit_eV": 3.78}, "structure": {"cell": {"a": 5.686, "b": 5.882, "c": 20.579}, "sites": [["K", "8e", 0, 0.25, 0.1807], ["Ag", "8d", 0.25, 0.1351, 0], ["C", "8e", 0, 0.25, 0.3727], ["O", "8e", 0, 0.25, 0.3108], ["O", "16f", 0.1431, 0.115, 0.9028]], "relaxed_in": "r²SCAN", "starting_structure": "a measured one from the Crystallography Open Database"}, "ground_state": {"method": "r²SCAN", "program": "dft", "energy_above_hull_meV_per_atom": 0, "band_gap_eV": 2.68, "magnetic_order": "none"}, "notes_on_the_results": {"notes": ["The gap with spin–orbit coupling is HSE06's, less the 0.01 eV that the coupling takes from the gap in r²SCAN on this structure."]}, "run_times": {"this_property": ["HSE06 single point with band energies (24 atoms, 32 k-points, bands at 3 k-points): 41 s on 16 vCPUs (AMD EPYC).", "r²SCAN+SOC single point with band energies (24 atoms, 32 k-points, with a search for the band edges over many further k-points): 28 s on 16 vCPUs (AMD EPYC).", "Together these used 18 vCPU-minutes.", "Of these, the runs added for a study of the band edges with spin–orbit coupling (methods run: r²SCAN+SOC) used 7.5 vCPU-minutes.", "A calculation may also rest on runs that weren't added for it."]}}